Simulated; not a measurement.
{"formula": "Si2Se", "space_group": "Cmcm", "property": "one free layer's structure and bands, and the energy to peel it off the crystal", "method": {"name": "r²SCAN+rVV10, with HSE06 for the gap that is marked so", "program": "dft", "known_error": "In our tests its exfoliation energies lay within the wide scatter of measurements for three crystals and 35% under the one measurement for a fourth, the gaps of 11 monolayers were on average a fifth narrower than tunnelling spectra give on a substrate (which itself narrows them), and the ionisation energies of three dichalcogenides were within 0.15 eV of the usual values on a substrate, so that with the narrow gaps their affinities came out 0.4 to 0.6 eV too large, while wide-gap BN's ionisation energy was 1.5 eV too small. Those tests were all without HSE06."}, "notes": ["The layer's values leave out spin–orbit coupling.", "The shortest contact between the crystal's layers is Se–Se.", "The layer was relaxed with about 14 Å of vacuum between its images, keeping its symmetry, and wasn't tested for distortions or unstable vibrations. Its cell is converged to about 0.3% by its stress, with any steps made between relaxations in fixed cells.", "The space group and the ground state are the bulk crystal's, as are the sizes of the errors in the later notes, though their warnings about the method hold for the layer too."], "caution": "Some of these results are doubtful; see the notes after them.", "structure": {"free_layer": {"layer_group_in_its_standard_setting": "pmma", "cell": {"a": 3.594, "b": 3.908, "gamma": 90.0}, "columns": ["element", "x", "y", "height_Å"], "atoms": [["Si", 0.75, 0.5, -2.042], ["Si", 0.75, 0.0, -0.724], ["Si", 0.25, 0.0, 0.724], ["Si", 0.25, 0.5, 2.042], ["Se", 0.25, 0.5, -3.501], ["Se", 0.75, 0.5, 3.501]], "relaxed_in": "r²SCAN+rVV10"}, "bulk_crystal": {"cell": {"a": 3.909, "b": 19.45, "c": 3.606}, "sites": [["Si", "4c", 0, 0.0371, 0.25], ["Si", "4c", 0, 0.6048, 0.25], ["Se", "4c", 0, 0.3201, 0.25]], "relaxed_in": "r²SCAN+rVV10", "starting_structure": "a calculated one from the Alexandria database"}}, "values": {"exfoliation_energy_meV_per_Å2": 18.1, "exfoliation_energy_meV_per_atom": 42, "layer_band_gap_eV": 0.25, "layer_gap_is_direct": true, "layer_valence_top_at": "Γ", "layer_conduction_bottom_at": "Γ", "layer_band_gap_hse06_eV": 0.71, "layer_ionisation_energy_eV": 4.91, "layer_electron_affinity_eV": 4.66, "layer_magnetic_order": "none", "layer_thickness_between_outermost_nuclei_Å": 7.0, "layer_strain_when_freed_percent": {"least": -0.3, "greatest": 0.0}, "layer_spacing_in_the_crystal_Å": 9.72, "shortest_contact_between_layers_Å": 3.81}, "ground_state": {"method": "r²SCAN+rVV10", "program": "dft", "energy_above_hull_meV_per_atom": 53, "magnetic_order": "none"}, "notes_on_the_results": {"notes": ["Where the edges lie is less sure than the gap, since other valleys may come close.", "In HSE06, by the DFT code, at the same positions and without spin–orbit coupling, the layer's gap is 0.71 eV, direct or nearly so. The crystal's gap in HSE06 is 0.50 eV.", "The remaining notes are on the crystal's structure and ground state.", "The ground state's bands, in r²SCAN+rVV10, touch or overlap only slightly, and that functional can close a real gap."]}, "run_times": {"this_property": ["r²SCAN+rVV10 single point, 3 runs (6 atoms, 1,470 k-points): 11 to 20 s each on 16 vCPUs, summing to 43 s.", "r²SCAN+rVV10 single point, 2 runs (6 atoms, cell with vacuum): 7 s (72 k-points) and 14 s (210 k-points) on 4 vCPUs (AMD EPYC).", "r²SCAN+rVV10 relaxation in a fixed cell, 4 runs (6 atoms, 210 k-points, cell with vacuum): from 8 s (5 steps) to 10 s (4 steps) on 16 vCPUs (AMD EPYC), summing to 36 s.", "r²SCAN+rVV10 single point with band energies (6 atoms, 72 k-points, bands at 111 k-points, cell with vacuum): 12 s on 16 vCPUs (AMD EPYC).", "r²SCAN+rVV10 single point with band energies, 5 runs (6 atoms, 72 k-points, cell with vacuum): from 8 s to 13 s (both of those: bands at 7 k-points) on 4 vCPUs, summing to 50 s.", "HSE06 single point with band energies, 43 runs (6 atoms): from 11 s (100 k-points, bands at 1 k-point) to 26 s (50 k-points, bands at 7 k-points) on 16 vCPUs, summing to 13 min.", "Together these used 3.9 vCPU-hours."]}}